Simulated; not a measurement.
{"formula": "HgZn3S4", "space_group": "P-43m", "property": "Pockels effect", "method": {"name": "r²SCAN perturbation theory for χ⁽²⁾, the Raman tensors, the Born charges and the vibrations at Γ, in a clamped cell at 0 K and at low optical frequency", "program": "The DFT code, with our own scripts for combining those by Veithen, Gonze and Ghosez's formula", "known_error": "In our tests on ten bulk crystals with gaps over 1.5 eV in r²SCAN, a main entry was typically 16% from the measured one and 0.6 to 1.3 times it, but three or four times off against films of AlN and GaN, and other entries were rougher."}, "notes": ["r is in Voigt's notation, with x, y and z along a, b and c. Symmetry gives the entries that aren't listed, and all change sign in the inverted crystal.", "Each largest value is over all polarisations of the light and directions of the field. The field's sense, which isn't given, is the one that makes r positive, and its parts' signs follow that.", "A field E changes the refractive index n by −n³rE/2.", "A direction in square brackets is a lattice vector's.", "The tests that give the known error had no compound of Hg.", "The values leave out spin–orbit coupling.", "The remaining notes are on the crystal's structure and ground state.", "The gap in r²SCAN is typically 20 to 30% too narrow, by our tests."], "values": {"largest_r_pm_per_V": 4.93, "largest_n3r_pm_per_V": 74.7, "largest_n3r_over_the_permittivity_along_the_field_pm_per_V": 6.94, "of_the_largest_r": {"light_polarised": "along [111]", "field": "along [111]", "electrons_part_pm_per_V": 2.53, "ions_part_pm_per_V": 2.4, "clamped_permittivity_along_the_field": 10.8, "vibrations_that_give_most": [{"frequency_cm-1": 48, "part_pm_per_V": 1.46, "kinetic_energy": "49% on Hg, 36% on Zn and 15% on S"}, {"frequency_cm-1": 246, "part_pm_per_V": 0.76, "kinetic_energy": "70% on S and 28% on Zn"}]}, "r_pm_per_V": {"r41": -4.27}, "electrons_parts_pm_per_V": {"r41": -2.19}, "ions_parts_pm_per_V": {"r41": -2.08}, "refractive_index": 2.475}, "structure": {"cell": {"a": 5.52}, "sites": [["Hg", "1a", 0, 0, 0], ["Zn", "3c", 0, 0.5, 0.5], ["S", "4e", 0.2644, 0.2644, 0.2644]], "relaxed_in": "r²SCAN", "starting_structure": "a calculated one from the Alexandria database"}, "ground_state": {"method": "r²SCAN", "program": "dft", "energy_above_hull_meV_per_atom": 25, "magnetic_order": "none"}, "notes_on_the_results": {"notes": ["The electrons' response keeps r²SCAN's own gap, which is about 1.7 eV on its k-mesh, though a mesh can miss the band edges. The cell is clamped, as above its acoustic resonances, so the part that a piezoelectric strain adds is left out.", "The product n³r is largest for about the same light and field as r.", "The ratio of n³r to the clamped permittivity along the field is largest for about the same light and field as r."]}, "run_times": {"this_property": ["r²SCAN DFPT Raman tensors and χ⁽²⁾ with their ground state (8 atoms, 4×4×4 k-mesh, 7×7×7 k-mesh for the density and further k-points of its own for the field's response): 39 s on 16 vCPUs (AMD EPYC).", "r²SCAN DFPT Γ-point phonons, permittivity and Born charges with their ground state (8 atoms, 5×5×5 k-mesh, further k-points of its own for the field's response): 23 s on 16 vCPUs (AMD EPYC).", "Together these used 17 vCPU-minutes."]}}